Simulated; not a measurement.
{"formula": "Rb3AgS2", "space_group": "Ibam", "property": "relaxed structure and formation energy", "method": {"name": "r²SCAN+rVV10", "program": "dft"}, "notes": ["A learned potential took the relaxation's first steps, and DFT finished it. No distortion of lower symmetry was looked for, except any that an order of spins or orbitals brings, so the crystal may be unstable against one.", "The hull is built from a list of measured and predicted phases of these elements, in the same method. Most of those were relaxed by a learned potential and then loosely by DFT, which in a few left the potential's cell as it was.", "In our tests the cohesive energies of 22 transition metals missed by 0.4 eV per atom on average, and a compound carries its elements' errors in proportion.", "A label such as Rb1 counts that element's sites, in the structure's order.", "The formation energy is relative to bcc Rb, fcc Ag and orthorhombic S₈.", "r²SCAN+rVV10 puts Cu's and Ag's filled d levels too high, so such a compound's gap is typically 0.6 to 1.1 eV too narrow, and can close."], "values": {"formation_energy_eV_per_atom": -0.97, "energy_above_hull_meV_per_atom": 58, "cohesive_energy_eV_per_atom": 2.94, "band_gap_eV": 2.17, "gap_is_direct": true, "least_direct_gap_eV": 2.17, "density_g_per_cm3": 3.39, "volume_Å3_per_atom": 34.93, "magnetic_order": "none", "dimensions_of_bonding": 3, "is_polar": false, "nearest_neighbours_Å": {"Ag–S": 2.39, "Rb–S": 3.18}, "neighbours": {"Rb1": "4 S at 3.26 Å [RbS₄ tetrahedron, angles 99 to 120°]", "Rb2": "4 S (2 at 3.18 and 2 at 3.45 Å) [RbS₄ tetrahedron, angles 100 to 120°]", "Ag": "2 S at 2.39 Å (180° apart)", "S": "1 Ag at 2.39 Å and 6 Rb (2 at 3.18, 2 at 3.26 and 2 at 3.45 Å)"}, "shortest_distances_of_other_pairs_Å": {"Rb–Rb": 3.62, "Rb–Ag": 3.85}, "lowest_mixture_of_other_formulas": [{"formula": "Rb2S", "space_group": "Fm-3m", "share_of_atoms": 0.5, "formation_energy_eV_per_atom": -1.227, "structure_is_from": "the Materials Project"}, {"formula": "RbAgS", "space_group": "Cmcm", "share_of_atoms": 0.5, "formation_energy_eV_per_atom": -0.781, "structure_is_by_analogy": true}], "energy_above_that_mixture_meV_per_atom": 34}, "structure": {"cell": {"a": 7.238, "b": 13.676, "c": 8.469}, "sites": [["Rb", "4a", 0, 0, 0.25], ["Rb", "8g", 0, 0.2645, 0.25], ["Ag", "4d", 0.5, 0, 0], ["S", "8j", 0.2424, 0.3813, 0]], "relaxed_in": "r²SCAN+rVV10", "before_relaxation": {"source": "a calculated one, made by putting other elements into a structure from the Materials Project or the Crystallography Open Database and relaxing it with the learned potential PET-OMat", "space_group": "Ibam", "cell": {"a": 7.353, "b": 14.047, "c": 8.651}, "sites": [["Rb", "4a", 0, 0, 0.25], ["Rb", "8g", 0, 0.27, 0.25], ["Ag", "4d", 0.5, 0, 0], ["S", "8j", 0.2397, 0.3832, 0]]}}, "notes_on_the_results": {"notes": ["The crystal lies 58 meV per atom above another structure of this formula, one built by analogy with a form of Rb₃AgSe₂, in space group R-3c. That structure has a formation energy of −1.028 eV per atom and 35.3 Å³ per atom, and is listed with 12 atoms in its primitive cell. On its own mesh of k-points, that structure's gap is 2.5 eV in r²SCAN+rVV10.", "The relaxed crystal is itself among the listed phases, one built by analogy with a form of Na₃AgS₂.", "No moments survive from a start with parallel spins.", "The band gap is direct, at Γ."], "on_the_method": {"known_error": "On compounds with a large volume per atom in our tests, it missed measured formation enthalpies by 0.06 eV per atom and volumes by 1.7% on average. Its competing phases and elements may have used any of our builds. Put on one zero, their energies agreed within 0.13 meV per atom in nine of ten, but about one magnetic run in fifty ended in another state."}}, "run_times": {"relaxation_and_ground_state": ["r²SCAN+rVV10 single point, 2 runs (12 atoms): 9 s (32 k-points, spin-polarised) and 11 s (5×5×5 k-mesh) on 4 vCPUs (AMD EPYC).", "r²SCAN+rVV10 relaxation (12 atoms, 32 k-points, 6 steps): 6 s on 16 vCPUs (AMD EPYC).", "r²SCAN+rVV10 single point with band energies (12 atoms, 32 k-points, bands at 58 k-points): 10 s on 16 vCPUs (Intel Xeon).", "r²SCAN+rVV10 single point with band energies (12 atoms, 32 k-points, bands at 4 k-points): 9 s on 4 vCPUs (Intel Xeon).", "Together these used 6.2 vCPU-minutes."]}}